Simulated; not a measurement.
{"formula": "DyTiO3Cl", "space_group": "C2/m", "property": "Seebeck coefficient against doping and temperature", "of": {"carriers": "electrons"}, "method": {"name": "Boltzmann equation at a constant relaxation time, on HSE06's bands without spin–orbit coupling, as our own script fitted them to its levels and r²SCAN's", "program": "Our DFT code and BoltzTraP2 26.3.1", "known_error": "In our only tests with gaps over 1 eV in r²SCAN, on three oxides and TiCoSb, whose gaps reach 2.2 eV, it fell short of all 14 measured coefficients, typically by a third. Those tests were with spin–orbit coupling."}, "notes": ["BoltzTraP2 interpolated the bands from 255 k-points that symmetry leaves distinct, and misses further points near the edges by about 2 meV.", "Each mass is that of one parabolic band with as many electrons and the same conductivity or Seebeck coefficient.", "While one sign of carrier conducts, the coefficient depends on how the relaxation time changes with energy, and not on its length. The second set of values has scattering in proportion to the density of states, which in doped crystals missed measurements by more, nearly always falling short, and sometimes had the wrong sign.", "Doping only moves the Fermi level in the static crystal's bands, which is crude at 10²¹ per cm³. Phonon drag and polarons are left out, and whether the crystal can be so doped or so heated isn't calculated.", "The remaining notes are on the crystal's structure and ground state.", "Dy is calculated as trivalent, with its 4f electrons held in the core, so their moment and levels are left out. Its PAW file is pslibrary's, regenerated with an added f projector that was set by agreement with VASP.", "The gap in r²SCAN is usually too narrow, but the 4f levels that are left out, above all Pr's and Tb's, can really lie inside a wide gap, and make the real one narrower still."], "caution": "Some of these results are doubtful; see the notes after them.", "values": {"net_doping_per_cm3": [1e+18, 1e+19, 1e+20, 1e+21], "seebeck_coefficient_microvolt_per_K": {"300 K": [-721, -522, -324, -130], "600 K": [-773, -574, -376, -175], "900 K": [-797, -598, -400, -198]}, "seebeck_coefficient_with_scattering_by_density_of_states_microvolt_per_K": {"300 K": [-716, -518, -322, -144], "600 K": [-792, -594, -395, -199], "900 K": [-811, -612, -413, -210]}, "seebeck_coefficient_by_axis_microvolt_per_K": {"best conducting": {"300 K": [-725, -526, -328, -134], "600 K": [-776, -577, -378, -178], "900 K": [-798, -600, -401, -199]}, "second": {"300 K": [-702, -504, -305, -105], "600 K": [-753, -555, -356, -159], "900 K": [-788, -590, -391, -194]}, "third": {"300 K": [-615, -416, -216, 4], "600 K": [-667, -468, -269, -66], "900 K": [-735, -538, -342, -171]}}, "conductivity_over_relaxation_time_1e18_per_ohm_m_s": {"300 K": [0.0048, 0.048, 0.47, 4.5], "600 K": [0.0044, 0.044, 0.44, 4.3], "900 K": [0.0041, 0.041, 0.41, 4.0]}, "conductivity_over_relaxation_time_by_axis_1e18_per_ohm_m_s": {"best conducting": {"300 K": [0.012, 0.12, 1.2, 12], "600 K": [0.012, 0.12, 1.2, 11], "900 K": [0.011, 0.11, 1.1, 11]}, "second": {"300 K": [0.0018, 0.018, 0.18, 1.5], "600 K": [0.0014, 0.014, 0.14, 1.3], "900 K": [0.0012, 0.012, 0.12, 1.1]}, "third": {"300 K": [0.00012, 0.0012, 0.011, 0.042], "600 K": [4.8e-05, 0.00047, 0.0045, 0.025], "900 K": [2.9e-05, 0.00029, 0.0028, 0.02]}}, "fermi_level_above_the_conduction_band_bottom_eV": {"300 K": [-0.16, -0.1, -0.04, 0.04], "600 K": [-0.36, -0.25, -0.12, 0.02], "900 K": [-0.58, -0.4, -0.22, -0.02]}, "conductivity_mass_in_electron_masses": {"300 K": [5.9, 5.9, 5.9, 6.3], "600 K": [6.4, 6.4, 6.4, 6.6], "900 K": [6.9, 6.9, 6.9, 7.1]}, "seebeck_mass_in_electron_masses": {"300 K": [5.8, 5.8, 5.7, 5.0], "600 K": [4.3, 4.3, 4.3, 3.9], "900 K": [3.5, 3.5, 3.5, 3.2]}, "highest_power_factor_over_relaxation_time_1e10_W_per_m_K2_s": {"300 K": 8.2, "600 K": 13, "900 K": 16}, "doping_at_that_power_factor_per_cm3": {"300 K": 6e+20, "600 K": 9e+20, "900 K": 1e+21}, "seebeck_coefficient_at_that_power_factor_microvolt_per_K": {"300 K": -171, "600 K": -182, "900 K": -198}, "gap_of_these_bands_eV": 4.92}, "structure": {"cell": {"a": 9.758, "b": 3.886, "c": 9.818, "beta": 106.74}, "sites": [["Dy", "4i", 0.222, 0, 0.2043], ["Ti", "4i", 0.3811, 0, 0.57], ["O", "4i", 0.1684, 0, 0.4351], ["O", "4i", 0.3502, 0, 0.7483], ["O", "4i", 0.4222, 0, 0.3757], ["Cl", "4i", 0.113, 0, 0.9041]], "relaxed_in": "r²SCAN", "starting_structure": "a calculated one from the Materials Project"}, "ground_state": {"method": "r²SCAN", "program": "our DFT code", "energy_above_hull_meV_per_atom": 0, "magnetic_order_without_4f_moments": "none"}, "notes_on_the_results": {"notes": ["The electrons are so heavy that they may hop rather than move in bands, which the calculation assumes.", "The bands are r²SCAN's, corrected by a fit to HSE06's own levels at 81 k-points. Near the edges the fit misses a point that is left out of it by about 8 meV, on average.", "The bands have a gap of 4.92 eV, against a gap of 3.73 eV in r²SCAN. The 4f electrons of Dy are held in the core. That leaves out their moments, which would scatter the carriers, and their levels, which may lie in the gap and trap them.", "Within 0.3 eV of their bottom, the conduction bands have minima at the zone-boundary point k = (1, 0, 0) (one valley). Here k is in the reciprocal axes of the conventional cell. Valleys with a barrier of under 15 meV between them count as one.", "These bands leave out spin–orbit coupling, which our DFT code can't give with the PAW files that we made to hold 4f in the core. It would change the coefficient wherever it splits or moves a band's edge. In VASP's r²SCAN, the bands have a gap of 3.71 eV with it, and a gap of 3.72 eV without.", "The values without an axis are for grains of all orientations side by side. In so low a symmetry the axes are the conductivity's principal ones, which are found anew at each doping and temperature. It can conduct under 5% as well along the third as it does at best, so the coefficient there is of little use.", "The highest power factor is sought among the dopings of 10¹⁷ to 10²¹ per cm³ that give the coefficient the carriers' own sign, and leave the Fermi level within 0.5 eV of the gap. At 900 K it is still rising at one of those limits."]}, "run_times": {"this_property": ["Our DFT code, r²SCAN single point with band energies, 4 runs (12 atoms, 48 k-points): from 5 s (bands at 13 k-points) to 13 s (bands at 37 k-points) on 4 vCPUs, summing to 36 s.", "Our DFT code, r²SCAN single point with band energies (12 atoms, 48 k-points, bands at 222 k-points): 11 s on 16 vCPUs (Intel Xeon).", "Gaussian-process model of a hybrid's correction to the bands, 4 runs: 2 to 4 s each on 4 vCPUs (Intel Xeon), summing to 13 s.", "Our DFT code, HSE06 single point with band energies, 3 runs (12 atoms, 36 k-points, light settings): from 2.7 min (bands at 20 k-points) to 7.5 min (bands at 28 k-points) on 16 vCPUs (Intel Xeon), summing to 13 min.", "BoltzTraP2, band interpolation and Boltzmann transport (12 atoms, 16 bands, 255 irreducible k-points): 8 s on 4 vCPUs (Intel Xeon).", "BoltzTraP2, band interpolation and search for valleys (12 atoms, 16 bands, 255 irreducible k-points): 4 s on 4 vCPUs (Intel Xeon).", "Together these used 3.6 vCPU-hours."]}}